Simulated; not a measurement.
{"fragment": "SiH3SiH2", "formula": "Si2H5", "covered_by": "Ni*, 18 in the cell, or 15.6 a nm²", "face": "NiSi₂(111)", "about": "Part of a network of reactions for the thermal atomic layer deposition of NiSi2 on itself. The slab was cut from the crystal at rev-vdW-DF2's lattice (a = 5.437 Å), and is 10.9 Å thick, with its lowest 50% of atoms held and Si outermost. In rev-vdW-DF2 it had the lowest surface energy of 18 endings of 9 low-index faces that aren't polar, each in its smallest cell, at chemical potentials midway between those of the film's equilibria with its two neighbouring solids. In rev-vdW-DF2's tests of this slab with Cl, CO and an adatom, a finer k-mesh than the energies' moved an energy of adsorption by up to 0.02 eV (2.5%), a wider cell (where the site was the same) by 0.009 eV (1.1%), and more held layers by 0.01 eV (1.2%), where the percentages are of those energies' mean size.", "method": "Plane-wave PAW DFT in our DFT code. rev-vdW-DF2 made the structures and vibrations, from starts that learned potentials proposed, and r²SCAN+rVV10, optB88-vdW and RPBE are single points on those structures. optB88-vdW is close kin to rev-vdW-DF2, so their agreement shows little. RPBE has no dispersion, so it binds large fragments too weakly, to the slab and to each other. A star marks what is adsorbed. Energies are electronic, with no zero-point energy unless they say so. PET-MAD ran with D3 dispersion. The slab is Ni36Si72, with its lowest 54 atoms held, in a cell of 1.15 nm² by 30 Å, with a dipole correction. Its k-mesh is 2×2 shifted for structures and 3×3 shifted for energies, which are extrapolated from a Gaussian smearing of 0.2 eV. Each energy had a search for lower electronic states. rev-vdW-DF2's also tested for a magnet, and the other methods have spin only where it found one. But r²SCAN+rVV10, which favours magnets, was tried with spin on this layer in any case. In a bond or a structure the slab's atoms are marked (s) and the layer's (l), and z is from the slab's highest atom under the layer alone. Atoms count as bonded within 1.22 times the sum of their covalent radii plus 0.1 Å, and hollows of different stacking aren't told apart. Wavenumbers are with the slab held still, so by the reduced mass the stretch of a bond to one of its atoms is too low, by up to about half where that atom is much the lighter. The layer is held still too, so the stretch of a heavy atom's bond to one of its light atoms can be several times too low. The layer serves as the surface. Its atoms stay near their places in the lowest arrangement found in which all touch the slab, and none of the slab's moves by over about 1.8 Å. Each energy is taken against that layer alone. Whatever the equation names is added to the whole layer. Whether such a layer would form, or last at a process's temperature, isn't tested here.", "the_layer_alone_in_rev-vdW-DF2": {"copies_by_their_bonds": {"Ni to 3 Ni and 4 Si": 9, "Ni to 1 Ni and 3 Si": 9}, "contacts_of_bonding_length_between_copies": {"Ni–Ni": 27}, "it_rebuilds_the_face": "It moves atoms of the slab by up to about 1.4 Å."}, "known_errors": ["Against 9 binding energies of H, O and small molecules on Ru, Rh and Ir, derived from measurements, the mean absolute error was 0.33 eV (29% of the mean size) in rev-vdW-DF2, 0.49 (43%) in r²SCAN+rVV10, 0.33 (29%) in optB88-vdW and 0.29 (25%) in RPBE. In rev-vdW-DF2, all of them were too strong. RPBE's error is mostly that of NH₃ and two alkanes, which it binds too weakly or not at all. In rev-vdW-DF2, 7 differences between them of over 0.2 eV (0.61 on average) were 25% off, and 100% had the right sign. So rev-vdW-DF2 missed our pass mark (0.2 eV and 25%, with differences under 50% off and 85% right in sign). Trends between faces are barely tested. No measured case had a halogen, a precursor or a large ligand, or was on Mo or a compound.", "That check is of clean faces. Among spectators only two values were checked, water's binding among O on Ru and CO's barrier to burning among O on Rh (with 0.44 of a layer, against the measured 0.5), and the mean absolute error was 0.18 eV (20% of the mean size) in rev-vdW-DF2, 0.33 (37%) in r²SCAN+rVV10, 0.18 (21%) in optB88-vdW and 0.27 (30%) in RPBE. These are too few for a pass.", "A lower arrangement may exist. A fragment that is no step's reactant has seldom had such a start.", "Of 161 random states and tops on covered faces, a search twice as long from another seed found one lower by over 0.1 eV for 29 (18%), by 1.12 eV at most, and only a higher one for 25. It found one for 1 of the 2 that had none.", "In 14 random cases with no spin in the narrower cells, VASP's r²SCAN+rVV10 gave the saddles' heights over their two ends within 0.008 eV of this program's on average (1.0% of their mean size), and 0.04 eV at worst."], "search": "The learned potential PET-MAD relaxed 40 starts, and then 16 changes to the lowest. Another learned potential relaxed the lowest again, with more starts. DFT relaxed 3 of the proposed structures.", "reaction": "2 SiH4(g) → SiH3SiH2* + 1.5 H2(g)", "its_energy_eV": {"covered": {"rev-vdW-DF2": -2.39, "r²SCAN+rVV10": -2.88, "optB88-vdW": -2.03, "RPBE": -1.46, "range": "1.42 eV, 65% of their mean size (0.85 eV without RPBE)", "signs": "agree"}, "clean": {"rev-vdW-DF2": -0.72, "r²SCAN+rVV10": -0.79, "optB88-vdW": -0.75, "RPBE": -0.15}}, "rise_from_the_clean_face_eV": {"rev-vdW-DF2": -1.67, "r²SCAN+rVV10": -2.08, "optB88-vdW": -1.29, "RPBE": -1.31, "range": "0.79 eV, 50% of their mean size (0.79 eV without RPBE)", "signs": "agree"}, "in_rev-vdW-DF2": {"bonded": "Si to 4 Ni; H to 1 Ni (×3); Si to 1 Ni", "bonded_on_the_clean_face": "Si to 1 Si", "bonds_to_the_slab_Å": {"Si1–Ni(l)": [2.32, 2.32, 2.35, 2.57], "H2–Ni(l)": [1.63], "H3–Ni(l)": [1.63], "Si4–Ni(l)": [2.37], "H5–Ni(l)": [1.62]}, "own_bonds_Å": {"Si1–H2": 1.66, "Si1–H3": 1.66, "Si1–Si4": 2.31, "Si4–H5": 1.62, "Si4–H6": 1.49, "Si4–H7": 1.49}, "bader_charge_e": 0.16, "bader_charges_e": {"Si1": 1.09, "H2": -0.5, "H3": -0.5, "Si4": 1.87, "H5": -0.54, "H6": -0.63, "H7": -0.63}, "work_function_eV": {"the_layer_alone": 4.96, "with_it": 4.67}, "wavenumbers_cm-1": "74 127 205 213 250 303 446 457 483 520 586 702 888 1106 1124 1348 1458 1465 1489 2153 2170", "structure_Å": "Si1 0.00 0.00 1.70; H2 1.43 -0.69 2.17; H3 0.11 1.59 2.17; Si4 -1.64 -0.95 3.03; H5 -2.78 -1.61 2.08; H6 -2.42 0.02 3.84; H7 -1.19 -2.11 3.85; Ni(l) -0.20 -0.12 -0.63; Ni(l) -0.10 2.05 0.62; Ni(l) -2.05 -1.18 0.70; Ni(l) 1.73 -1.12 0.63"}, "run_times": ["a search for a fragment's layers with the learned potential PET-MAD (135 atoms): 3,081 s on 16 vCPUs (AMD EPYC).", "anneals by molecular dynamics, and relaxations with a learned potential, and not DFT (126 atoms): 50 s on one shared H100.", "relaxations with a learned potential, and not DFT, 2 runs (126 to 133 atoms): 1 to 17 s each on one shared H100.", "rev-vdW-DF2 relaxation of a slab in our DFT code, 6 runs (126 to 133 atoms): 95 to 377 s each on 16 vCPUs (AMD EPYC, Intel Xeon).", "rev-vdW-DF2 single point on a slab in our DFT code, with a search for lower electronic states, 5 runs (126 to 133 atoms): 41 to 895 s each on 16 vCPUs (AMD EPYC, Intel Xeon).", "a search for a fragment's poses with the learned potential PET-MAD (133 atoms): 411 s on 16 vCPUs (AMD EPYC).", "r²SCAN+rVV10 single point on a slab in our DFT code, with a search for lower electronic states, 2 runs (126 to 133 atoms): 318 to 452 s each on 16 vCPUs (AMD EPYC, Intel Xeon).", "optB88-vdW single point on a slab in our DFT code, with a search for lower electronic states, 2 runs (126 to 133 atoms): 110 to 190 s each on 16 vCPUs (Intel Xeon).", "RPBE single point on a slab in our DFT code, with a search for lower electronic states, 2 runs (126 to 133 atoms): 58 to 60 s each on 16 vCPUs (AMD EPYC).", "r²SCAN+rVV10 single point on a slab in our DFT code, with a search for lower electronic states, 2 runs (126 to 133 atoms): 271 to 729 s each on 32 vCPUs (AMD EPYC, Intel Xeon).", "rev-vdW-DF2 force constants of an adsorbate by finite differences in our DFT code, 2 runs (133 atoms): 679 to 1,343 s each on 16 vCPUs (Intel Xeon)."]}